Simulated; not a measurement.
{"material": "amorphous Be₂Ta₂O₇ on GaN", "family": "amorphous insulators on GaN and silicon carbide", "design": {"channel": "GaN", "host": "Ta", "guest": "Be", "share": 0.5, "nitrogen": 0}, "what": "band alignment of amorphous Be₂Ta₂O₇ on GaN(0001)", "method": "The line-up is the mean of 10 stacks in r²SCAN, and the insulator's edges are the median of 6 vibrating cells in dielectric-dependent PBE0. All were quenched with the learned potential PET-MAD. The channel's edges are HSE06's, with spin–orbit coupling. The code is our DFT code, but for the channel's lattice and spin–orbit shift and the permittivity, which are VASP's. The interfaces are abrupt, with no interlayer. A stack has a gap if r²SCAN gives it over 0.3 eV at its one k-point. The others are averaged in, and the barriers are unsound if they are the majority. The optical permittivity is from r²SCAN in VASP.", "check_against_measurements": {"summary": "Barriers for holes were compared with 18 photoemission values from three groups, mostly of simple oxides on GaN. A change of insulator within one group's values was 0.63 eV off, against 1.03 eV for predicting no change, but among the metal oxides alone it was hardly better than predicting no change. Barriers for electrons failed the same check (1.6 eV off, no better than no change), and oxynitrides, the interface's own dipole and the other properties are unchecked.", "properties": {"barrier for holes": {"bar": "missed, with an error in a change of 0.63 eV, where 0.5 was allowed and predicting no change gives 1.03", "least_change_taken_as_resolved": "0.65 eV"}}, "failed": {"barrier for electrons": "an error in a change of 1.63 eV, against a bar of 0.50 and 1.60 for predicting no change"}}, "known_limit": "Against 12 measured cases on GaN and SiC, ten of this method's conduction edges were within about 0.8 eV, as often high as low. MgO's was about 3 eV too low, and that of an oxide of Al and Ti 1.5 eV too high. So a change in the barrier for electrons between insulators was no better than predicting none.", "caveats": ["By our own rule, a cell is partly crystallised if its cations' strongest Bragg peak is over half a perfect crystal's. Glassy ones have 0.15 to 0.4 of it, and some lie between.", "The hybrid's gaps of these glasses can miss those of real films by about 2 eV either way. Silica's is 9.9 eV against a measured 8.9 (Afanas'ev and Stesmans, 2000), and MgO's barriers on GaN are 2.3 eV for holes and 0.1 for electrons, against a measured 1.2 and 2.8 (Supardan and colleagues, 2019)."], "against_photoemission": "This very pair wasn't compared. In the check's Ta₂O₅ on GaN, the insulator's conduction edge over the channel's valence edge is 0.78 eV above one group's measured value, and the barrier for holes is 0.44 eV above one group's measured value. This design may miss by another amount.", "percent_of_stacks_with_a_gap": 100.0, "channel_gap_ev": 3.154, "values": {"electron_barrier_ev": 1.564, "hole_barrier_ev": 1.481, "insulator_gap_ev": 6.199, "density_g_cm3": 5.757, "optical_permittivity": 3.471}, "standard_errors_of_sampling": {"electron_barrier_ev": 0.157, "hole_barrier_ev": 0.138, "insulator_gap_ev": 0.162, "density_g_cm3": 0.083, "optical_permittivity": 0.066}, "partly_crystallised_but_counted_with_the_rest": {"stacks": "0 of 10", "cells_of_the_glass": "0 of 6"}, "definitions": "The barrier for holes is the channel's valence edge less the insulator's, and that for electrons is the insulator's conduction edge less the channel's. By our own rule, the glass's valence edge passes over one filled level for every 20 anions, which in oxides usually puts it 0.2 to 0.7 eV under the highest, and with nitrogen can put it further. Its conduction edge passes over up to as many empty levels that are spread over fewer than ten atoms.", "run_times": ["r²SCAN and HSE06 on the channel's crystal in our DFT code (4 atoms): 11 s on 16 vCPUs (Intel Xeon).", "melt, quench and vibrations of the glass with PET-MAD, 6 runs (110 atoms): 1,181 to 3,179 s each on 4 vCPUs (AMD EPYC, Intel Xeon).", "r²SCAN relaxation of the glass in our DFT code, 6 runs (110 atoms): 138 to 606 s each on 16 vCPUs (AMD EPYC, Intel Xeon).", "levels of the glass in our DFT code, once with HSE06 and twice with dielectric-dependent PBE0, 6 runs (110 atoms): 315 to 373 s each on 16 vCPUs (AMD EPYC, Intel Xeon).", "melt and quench of the insulator on the channel with PET-MAD, 10 runs (298 atoms): 707 to 2,955 s each on 16 vCPUs (AMD EPYC, Intel Xeon).", "r²SCAN relaxation of the stack in our DFT code, 10 runs (388 atoms): 319 to 701 s each on 16 vCPUs (AMD EPYC, Intel Xeon)."]}